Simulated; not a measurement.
{"formula": "Cu(AsF6)2", "space_group": "P-1", "property": "dielectric response", "method": {"name": "r²SCAN+rVV10 finite displacements for the vibrations and the Born charges, by forces and Berry phases, and HSE06 perturbation theory for the electronic permittivity, at 0 K, in its magnetic order", "program": "dft", "known_error": "In our tests of this method on magnetic insulators in which HSE06 gave a value, most of them with a U, the electronic permittivity was typically 5% from the measured one (12 crystals, whose mean errors reached 10%), and the static one typically 7% (15, many measured at room temperature, whose mean errors reached 21%), but no tested crystal was made of layers or chains."}, "notes": ["Perturbation theory here doesn't take r²SCAN with spin, so the electronic permittivity is HSE06's, on the same structure.", "The indices and the reflectance, at normal incidence, hold well below the gap and above the vibrations, and the polarisability is by Clausius and Mossotti's relation. A single permittivity is a mean over directions, and the single index and the reflectance follow from the mean electronic permittivity. The principal indices are listed lowest first, and the birefringence is their spread.", "Tensors have x along a and y in the plane of a and b, and a Born tensor is that of the atom at its site's listed position, with a row for each direction of the field. An element's sites are numbered in the structure's order.", "The listed frequencies are harmonic, at Γ and transverse, with each degenerate set given once. Stability away from Γ wasn't calculated.", "The remaining notes are on the crystal's structure and ground state.", "Without a U, the gap in r²SCAN+rVV10 of a compound with moments on an open d shell can be several times too narrow.", "r²SCAN+rVV10 can choose the wrong magnetic order, or give one to a crystal that really has none."], "caution": "Some of these results are doubtful; see the notes after them.", "values": {"static_permittivity": 4.32, "electronic_permittivity": 2.16, "ionic_permittivity": 2.16, "refractive_index": 1.47, "principal_refractive_indices": [1.451, 1.471, 1.484], "birefringence": 0.033, "reflectance_below_the_gap": 0.036, "electronic_polarisability_Å3_per_formula_unit": 11.7, "static_permittivity_tensor": [[4.24, 0.22, -0.05], [0.22, 4.69, -0.06], [-0.05, -0.06, 4.03]], "electronic_permittivity_tensor": [[2.15, 0.02, -0.02], [0.02, 2.19, 0.01], [-0.02, 0.01, 2.13]], "born_charges_e": [{"site": "Cu", "mean": 2.24, "tensor": [[2.25, 0.18, 0.07], [0.05, 2.59, 0.08], [-0.32, 0.04, 1.89]]}, {"site": "As", "mean": 4.14, "tensor": [[4.01, 0.08, -0.39], [0.27, 4.17, 0.01], [0.15, 0.08, 4.22]]}, {"site": "F1", "mean": -0.75, "tensor": [[-0.88, 0.18, 0.04], [0.18, -0.76, -0.02], [-0.05, 0.01, -0.61]]}, {"site": "F2", "mean": -1.0, "tensor": [[-1.04, -0.42, 0.53], [-0.42, -0.9, 0.48], [0.38, 0.35, -1.07]]}, {"site": "F3", "mean": -0.76, "tensor": [[-0.69, -0.17, -0.05], [-0.16, -0.82, -0.13], [-0.13, -0.21, -0.76]]}, {"site": "F4", "mean": -1.02, "tensor": [[-0.64, -0.1, -0.08], [-0.15, -1.46, -0.67], [-0.11, -0.57, -0.95]]}, {"site": "F5", "mean": -0.77, "tensor": [[-0.66, -0.07, 0.18], [-0.09, -0.66, 0.11], [0.19, 0.17, -1.0]]}, {"site": "F6", "mean": -0.96, "tensor": [[-1.23, 0.41, -0.26], [0.35, -0.86, 0.18], [-0.28, 0.16, -0.77]]}], "infrared_active_frequencies_cm-1": [91, 113, 127, 151, 208, 224, 235, 273, 295, 331, 339, 354, 360, 404, 411, 492, 536, 625, 730, 738, 749], "permittivity_that_each_adds": [0.07, 0.02, 0.04, 0.31, 0.11, 0.09, 0.05, 0.06, 0.09, 0.37, 0.23, 0.04, 0.09, 0.02, 0.11, 0.1, 0.08, 0.07, 0.08, 0.06, 0.06], "other_optical_frequencies_cm-1": [73, 89, 101, 122, 139, 178, 233, 253, 261, 306, 363, 364, 366, 396, 415, 425, 512, 655, 729, 739, 772], "highest_polar_longitudinal_frequency_cm-1": 792}, "structure": {"cell": {"a": 4.837, "b": 5.073, "c": 8.265, "alpha": 75.58, "beta": 88.39, "gamma": 64.06}, "sites": [["Cu", "1a", 0, 0, 0], ["As", "2i", 0.2326, 0.5075, 0.7368], ["F", "2i", 0.1552, 0.2781, 0.2749], ["F", "2i", 0.1993, 0.2597, 0.936], ["F", "2i", 0.2078, 0.2653, 0.6361], ["F", "2i", 0.2708, 0.7271, 0.8732], ["F", "2i", 0.2893, 0.7388, 0.5685], ["F", "2i", 0.3711, 0.7151, 0.2111]], "relaxed_in": "r²SCAN+rVV10", "starting_structure": "a guess, made by putting other elements into another crystal's structure, and relaxing or resizing it with learned potentials"}, "ground_state": {"method": "r²SCAN+rVV10", "program": "dft", "energy_above_hull_meV_per_atom": 0, "magnetic_order": "antiferromagnetic"}, "notes_on_the_results": {"notes": ["Light that passes straight through the layers has indices of 1.464 and 1.484, which differ by 0.020.", "For a field straight across the layers the static permittivity is 4.03. Of the 2.16 that the ions add to the mean permittivity, 0.37 comes from the vibration at 331 cm⁻¹ (kinetic energy 63% F and 35% As), 0.31 from that at 151 cm⁻¹ (80% Cu and 15% F) and 0.23 from that at 339 cm⁻¹ (73% F and 27% As). The polar vibrations' mean frequency, weighted by what each adds and taken over inverse squares, is 256 cm⁻¹. That leaves out those under 127 cm⁻¹, which together add only 0.09.", "The lowest optical vibration's kinetic energy is 68% F and 32% As, and the highest one's 78% F and 22% As.", "Where the gap without exact exchange is narrow or closed, as it is here, HSE06's electronic permittivity can be far off.", "The structure's symmetry forbids piezoelectricity.", "For comparison, the crystal was relaxed again and calculated wholly in PBEsol, with a U of 7 eV on Cu, without dispersion forces. Its volume there is 17.9% larger. Its gap on the k-mesh is then 2.87 eV. That gives a mean electronic permittivity of 2.14 and a static one of 4.17, with the lowest vibration at 55 cm⁻¹. That relaxation, and any run in PBEsol with phonons or Berry phases, count in this record's times, but not in its values."]}, "run_times": {"this_property": ["r²SCAN+rVV10 finite-difference Γ-point phonons with their ground state (30 atoms, 72 k-points, spin-polarised): 22 min on 16 vCPUs (AMD EPYC).", "r²SCAN+rVV10 single point with Berry-phase polarisation, 46 runs (30 atoms, 175 k-points, spin-polarised): 35 s to 2.1 min each on 16 vCPUs (AMD EPYC), summing to 76 min.", "HSE06 single point (30 atoms, 24 k-points, spin-polarised): 63 s on 16 vCPUs (AMD EPYC).", "HSE06 DFPT permittivity and Born charges with their ground state (30 atoms, 24 k-points, further k-points of its own for the field's response, spin-polarised): 9.2 min on 32 vCPUs (AMD EPYC).", "PBEsol+U single point, 2 runs (30 atoms, 36 k-points, spin-polarised): 10 to 12 s each on 16 vCPUs (AMD EPYC).", "PBEsol+U search for the lowest filling of the orbitals (30 atoms, 8 k-points, spin-polarised, light settings): 83 s on 4 vCPUs (AMD EPYC).", "PBEsol+U relaxation, 3 runs (30 atoms, spin-polarised): from 17 s (24 k-points, 2 steps) to 61 s (36 k-points, 21 steps) on 16 vCPUs (AMD EPYC), summing to 1.9 min.", "PBEsol+U single point with band energies, 2 runs (30 atoms, 112 k-points, spin-polarised): 35 s (bands at 29 k-points) and 42 s (bands at 68 k-points) on 16 vCPUs (AMD EPYC).", "PBEsol+U DFPT Γ-point phonons, permittivity and Born charges with their ground state (30 atoms, 40 k-points, further k-points of its own for the field's response, spin-polarised): 3.5 min on 16 vCPUs (AMD EPYC).", "Together these used 33 vCPU-hours."]}}